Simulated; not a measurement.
{"property": "core-level binding energies and their shifts (XPS)", "surface": "bare TiN(100)", "species": "Br (bromine atom), adsorbed whole. It is bonded to 1 Ti of the surface.", "structure_from": "r²SCAN+rVV10 in our DFT code relaxed it, after a search with a learned potential. It's the lowest structure found in which the adsorbate stays whole, and its reactions, which may lead lower, weren't searched for. In that functional it lies at -3.78 eV from the clean slab and the free adsorbate.", "series": ["Core levels after adsorption of single atoms on bare TiN(100), changing the element", "Core levels after adsorption of Br on the metals, nitrides and oxides that meet in selective deposition, changing the surface"], "slab": "The slab was cut from the bulk crystal, with 4 atomic layers. The lowest 2 are held at the bulk's places. Here its cell has 52 Ti, 52 N and Br in all, on 1.16 nm², which makes 0.86 of the added species per nm².", "definition": "A binding energy is the energy that takes one electron out of that atom's core shell, with the other electrons relaxed and the nuclei held, as in the main line of an X-ray photoelectron spectrum (XPS). It counts from the Fermi level. For a shift from a gas, the clean face's work function is added. A shift is this line less the other, so that a positive one is a higher binding energy. Its initial-state part is the change in the depth of the shell's Kohn–Sham level without a hole, and its final-state part is the rest, which is negative where the hole is better screened. Satellites, multiplets and vibrations are left out.", "method": "Plane-wave PAW DFT in VASP 6.6.1, in r²SCAN, RPBE and PBEsol, all on that one structure, with a cutoff of 450 eV, real-space projectors, Gaussian smearing of 0.15 eV, a Γ-centred 3×3 mesh, and the Coulomb kernel cut off across the vacuum. The PAW files are Ti_sv, N_GW and Br_GW. Each energy is the difference of two self-consistent total energies, with and without the hole (ΔSCF). The hole is spherical and has no spin, and the rest of the core is frozen. The runs have no spin. The electron goes to the Fermi level. Our own classical correction, for a charge and its mirror image with the calculated dipole, takes out the repulsion of the hole's periodic images. Charges are Bader's, from critic2, and count the hole's own. They're only a rough guide to a shift, since a hole makes its atom's basin swell, and the border between two atoms of one element moves easily. So a species' gain of Bader electrons overstates what the hole draws from the slab, most of all where its atom is bonded to the surface. A bond here is a distance within about 0.4 Å of the sum of two covalent radii.", "scale": "The calculation gives only differences, so each functional is made to match one measured line of each element, which no shift depends on: Br 3d5/2 at 77.36 eV in HBr gas (as given by Beach, 1985); Ti 2p3/2 at 453.8 eV from the Fermi level in titanium (as given by the X-Ray Data Booklet); N 1s at 405.52 eV in NH3 gas (as given by Jana and Herbert, 2023).", "known_errors": "Our lab check was on faces of metals, clean and with atoms or small molecules. r²SCAN missed 19 measured shifts of the substrate's own top atoms by 0.07 eV on average, or 20% of their mean size (RPBE by 0.06 eV and PBEsol by 0.06 eV), and by 0.1 at most, and had the right sign in 15 of the 15 of 0.2 eV or more. It missed 34 binding energies by 0.20 eV on average, or 0.05% (RPBE by 0.26 eV and PBEsol by 0.27 eV), and by 0.7 at most. In a change of those from one species or surface to another it missed by 0.29 eV, or 23% of the changes' mean size. That met our own marks. It had no case like this one, with such a species on this sort of substrate, so these values' errors may be larger. The scale of Ti is set in a metallic crystal, and carries over to other materials less well. On such scales r²SCAN's binding energies of gases were off from measurements by -0.1 to +0.1 eV for Sn, -1.2 to -0.3 eV for Ti, -1.1 to -0.3 eV for Cr, +0.3 to +0.4 eV for Fe and +0.2 to +0.9 eV for Co (at most 0.3%), and no other element was tested. A distance between such a line and another element's has that error too, and shifts between like compounds should be surer. On the molecules by which we chose the PAW files, r²SCAN's shifts differed on average from those of all-electron PySCF, whose whole core relaxes, by 0.08 eV for Br (3%; 4 molecules; 0.01 eV in the final-state part alone), 0.09 eV for Ti (3%; 3 molecules; 0.10 eV in the final-state part alone) and 0.04 eV for N (1%; 8 molecules; 0.02 eV in the final-state part alone). In tests on Al, Cu or Ru, a line moved by 0.02 eV on average and 0.07 at most with the holes twice as far apart, at the same coverage (6 holes, in PBEsol); by 0.01 eV on average and 0.02 at most with a finer k-mesh (6 holes, in PBEsol); by 0.04 eV on average and 0.14 at most with a cutoff of 600 eV and exact projectors (6 holes, in r²SCAN). At the top of a tall species the holes' distance moved one by 0.11 eV. No thicker slab of a metal was tested. No shift of a surface species from a free molecule was checked against measurements, and such a one also has the error of the face's vacuum level. The lines are for this coverage, and include the field of the species in the other cells. In three PBEsol tests outside metals, a quarter of the coverage moved a line by 0.14 to 0.37 eV, or 14 to 27% of the species' change to the vacuum level. A line also depends on its structure: bonds 0.02 Å shorter moved one molecule's Hf 4f by 0.22 eV.", "substrate": {"about": "Its own lines are of a hole in a supercell of 128 atoms of the bulk crystal, at the slab's calculated lattice. The scales' crystals have lattices of their own, so even a pure metal's line can differ a little from the one that sets its scale.", "binding_energy_eV": {"Ti 2p3/2": {"r²SCAN": 454.73, "RPBE": 454.75, "PBEsol": 454.76}, "N 1s": {"r²SCAN": 397.22, "RPBE": 397.22, "PBEsol": 397.43}}, "clean_face's_work_function_eV": {"r²SCAN": 2.71, "RPBE": 2.63, "PBEsol": 2.91}, "work_function_with_the_species_in_r²SCAN_eV": 3.76}, "lines": [{"line": "Br 3d5/2", "atom": "Br1", "which_is": "Br, bonded to Ti of the surface", "atoms_like_it_with_itself": 1, "bond_lengths_ang": {"surface Ti": [2.54]}, "height_over_the_clean_face's_outermost_heavy_atom_ang": 2.6, "binding_energy_eV": {"r²SCAN": 68.51, "RPBE": 68.54, "PBEsol": 68.45}, "shifts": [{"from": "free HBr's Br bonded to H", "eV": {"r²SCAN": -6.14, "RPBE": -6.2, "PBEsol": -6.0}, "initial-state_part_in_r²SCAN_eV": -2.94, "final-state_part_in_r²SCAN_eV": -3.2}], "in_r²SCAN": {"bader_charge_without_and_with_the_hole_e": [-0.7, -0.01], "species'_gain_of_bader_electrons_with_the_hole": 0.32, "correction_for_the_hole's_images_already_included_eV": -0.09}}, {"line": "Ti 2p3/2", "atom": "Ti2", "which_is": "surface Ti bonded to 5 N, and to Br of the species", "atoms_like_it_with_itself": 1, "bond_lengths_ang": {"N": [2.13, 2.13, 2.13, 2.13, 2.16], "species Br": [2.54]}, "height_over_the_clean_face's_outermost_heavy_atom_ang": 0.0, "binding_energy_eV": {"r²SCAN": 455.17, "RPBE": 455.11, "PBEsol": 455.11}, "shifts": [{"from": "the substrate's own line", "eV": {"r²SCAN": 0.44, "RPBE": 0.36, "PBEsol": 0.35}, "initial-state_part_in_r²SCAN_eV": 0.54, "final-state_part_in_r²SCAN_eV": -0.1}], "in_r²SCAN": {"bader_charge_without_and_with_the_hole_e": [1.9, 1.52], "correction_for_the_hole's_images_already_included_eV": 0.0}}], "agreement_of_the_functionals": {"shifts_whose_sign_they_agree_on": 2, "shifts_whose_sign_they_disagree_on": 0, "their_mean_span": "0.14 eV, or 4% of the shifts' mean size"}, "clean_face's_top_atoms'_binding_energies_in_r²SCAN_eV": ["Ti bonded to 5 N, 0.2 Å deep: 454.80", "Ti bonded to 6 N, 2.2 Å deep: 454.55"], "structure": {"about": "In Å, with z along the outward normal. The atoms with lines are numbered, and the rest of the species and the slab's nearest atoms follow.", "cell_ang": [[10.77, 0.0, 0.0], [0.0, 10.77, 0.0], [0.0, 0.0, 19.0]], "atoms": ["Br1 0.00 0.00 0.00", "Ti2 0.00 0.00 -2.54", "N -2.08 -0.42 -2.63", "N -0.42 2.08 -2.63", "N 0.42 -2.09 -2.63", "N 2.09 0.42 -2.63", "N 0.00 0.00 -4.70", "Ti 1.65 2.48 -2.73", "Ti 2.48 -1.65 -2.73", "Ti -1.65 -2.48 -2.73", "Ti -2.48 1.65 -2.73", "Ti -0.41 2.05 -4.74", "Ti 0.41 -2.05 -4.74", "Ti 2.05 0.41 -4.74", "Ti -2.05 -0.41 -4.74"]}, "run_times": ["the ground state of a slab in VASP, in PBEsol and then RPBE and then r²SCAN (105 atoms): 2,624 s on 16 vCPUs (Intel Xeon).", "a core hole of a slab in VASP, in PBEsol and then RPBE and then r²SCAN, 2 runs (105 atoms): 2,708 to 2,905 s each on 16 vCPUs (AMD EPYC)."]}